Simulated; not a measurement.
{"formula": "TiCoPtGa", "space_group": "F-43m", "property": "Bader charges", "method": {"name": "r²SCAN, with Bader's analysis of the density", "program": "our DFT code", "known_error": "In our tests on over 100 crystals, our DFT code's and VASP's mean charges of an element differed by 0.01 e in the median, and by about 0.3 e at most, in perchlorates, where our DFT code's match a calculation with all the electrons."}, "notes": ["A Bader charge is not an oxidation state: in a salt it's usually smaller, and in an alloy it also counts how the atoms share the space.", "Our own script averages the atoms' charges, and gives any maximum of the density on a bond between two like atoms of a non-metal or metalloid to those atoms.", "Electrons between the atoms, as in an electride, count as an atom's unless the density has a maximum there.", "The values leave out spin–orbit coupling.", "The remaining notes are on the crystal's structure and ground state.", "r²SCAN can give a metal moments that are too large, or that the real one lacks, and can choose the wrong order."], "caution": "The crystal's structure or ground state is in some doubt; see the notes after the results.", "structure": {"cell": {"a": 6.072}, "sites": [["Ti", "4a", 0, 0, 0], ["Co", "4c", 0.25, 0.25, 0.25], ["Pt", "4d", 0.75, 0.75, 0.75], ["Ga", "4b", 0.5, 0.5, 0.5]], "relaxed_in": "r²SCAN", "starting_structure": "a calculated one from the Alexandria database"}, "values": {"mean_charges_e": {"Ti": 1.49, "Co": -0.15, "Pt": -1.69, "Ga": 0.35}, "mean_basin_volumes_Å3": {"Ti": 9.2, "Co": 13.0, "Pt": 21.4, "Ga": 12.4}}, "ground_state": {"method": "r²SCAN", "program": "our DFT code", "energy_above_hull_meV_per_atom": 0, "magnetic_order": "ferromagnetic"}, "notes_on_the_results": {"notes": ["The remaining notes are on the crystal's structure and ground state.", "The crystal's relaxation moved far from the starting structure.", "The crystal's relaxation began in space group I-4m2 with 4 atoms in the primitive cell, and ended within 0.03 Å of the higher symmetry of space group F-43m."]}, "run_times": {"this_property": ["Our DFT code, r²SCAN single point with Bader charges (4 atoms, 4,608 k-points, spin-polarised): 2.3 min on 4 vCPUs (AMD EPYC)."]}}